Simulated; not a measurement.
{"formula": "La21Cr8C12Sb7", "space_group": "Fm-3m", "property": "Mössbauer parameters", "of": {"nucleus": "121Sb"}, "method": {"name": "r²SCAN", "program": "dft", "known_error": "In our tests its isomer shifts missed 16 measured ones by 0.5 mm/s on average, and its quadrupole couplings missed 83 measured ones of various elements, three of them Sb's, by 10% in the median."}, "notes": ["The parameters are for atoms at rest. Velocities are for the γ ray of 37.13 keV. The coupling is eQVzz, for the ground level's tabulated quadrupole moment Q of −543 mb (Stone, IAEA, INDC(NDS)-0833, 2021). A site's number counts its element's sites in the structure's order.", "The hyperfine field rests on the calculated magnetic order, leaves out its orbital and dipolar parts, and isn't given as a value. At Sb in Pd₂MnSb it was 15% too large (Phys. Rev. C 13, OSTI 7362589).", "The isomer shift is against InSb, from the density at the nucleus by a straight line that is fitted to the measured shifts of 16 sites. In our tests that line put InSb itself at +0.47 mm/s, and not at zero. How well it ranks similar crystals hasn't been tested.", "Spin–orbit coupling is left out, which can move the gradients at and beside Sb. In our tests it moved some heavy elements' by next to nothing, and Bi's in Bi₂Se₃ by over half.", "The gradients are those of the magnetic state, whose order, uneven filling of the orbitals or slight distortion can give a site a gradient or an asymmetry that the structure's symmetry forbids.", "The remaining notes are on the crystal's structure and ground state.", "r²SCAN can give a metal moments that are too large, or that the real one lacks, and can choose the wrong order."], "caution": "The crystal's structure or ground state is in some doubt; see the notes after the results.", "values": {"sites": {"Sb1": {"isomer_shift_mm_per_s": 0.67, "quadrupole_coupling_mm_per_s": 0, "contact_hyperfine_field_T": null}, "Sb2": {"isomer_shift_mm_per_s": 1.48, "quadrupole_coupling_mm_per_s": -0.93, "Vzz_1e21_V_per_m2": 2.11, "asymmetry": 0.11, "Vzz_axis": "along ⟨100⟩ (towards a neighbouring La)", "contact_hyperfine_field_T": null}}, "mean_isomer_shift_mm_per_s": 1.37}, "structure": {"cell": {"a": 16.569}, "sites": [["La", "4a", 0, 0, 0], ["La", "32f", 0.1351, 0.1351, 0.1351], ["La", "48i", 0.5, 0.1702, 0.1702], ["Cr", "32f", 0.3041, 0.3041, 0.3041], ["C", "48g", 0.1054, 0.25, 0.25], ["Sb", "4b", 0.5, 0.5, 0.5], ["Sb", "24e", 0.2091, 0, 0]], "relaxed_in": "r²SCAN", "starting_structure": "a guess, made by putting other elements into another crystal's structure, and relaxing or resizing it with learned potentials"}, "ground_state": {"method": "r²SCAN", "program": "dft", "energy_above_hull_meV_per_atom": 0, "magnetic_order": "ferrimagnetic", "kind_of_order_is_decided_in_this_method": false}, "notes_on_the_results": {"notes": ["At Sb1 the calculation gives a contact hyperfine field of zero.", "At Sb2 the calculation gives a contact hyperfine field of size 1.8 T.", "The remaining notes are on the crystal's structure and ground state.", "The magnetic order is undecided, since the runs disagree on how the lowest states rank.", "In its magnetic order, a distortion shifts atoms by up to 0.01 Å, which is averaged out in the structure that is given."]}, "run_times": {"this_property": ["r²SCAN single point with electric field gradients, 6 runs (48 atoms, spin-polarised): from 4.6 min to 11 min (both of those: 4×4×4 k-mesh) on 16 vCPUs (Intel Xeon), summing to 52 min.", "r²SCAN single point (48 atoms, 5×5×5 k-mesh, spin-polarised): 15 min on 16 vCPUs (Intel Xeon).", "Together these used 18 vCPU-hours."]}}